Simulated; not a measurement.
{"formula": "Li2UMo2O10", "space_group": "P-1", "property": "electric field gradients and quadrupole couplings", "method": {"name": "r²SCAN", "program": "dft", "known_error": "In our tests on 74 crystals, 83 quadrupole couplings of various elements lay typically 10% from the measured ones, and within 25% four times in five, though small ones can be far off."}, "notes": ["The gradients are for atoms at rest. Vzz is the tensor's principal value of largest size. A coupling is the size of eQVzz/h, for the isotope's tabulated quadrupole moment Q (Stone, IAEA, INDC(NDS)-0833, 2021). A site's number counts its element's sites in the structure's order. The gradients are calculated with harder PAW data than usual, which can change the gradients at elements other than U by about a tenth.", "Spin–orbit coupling is left out, which can move the gradients at and beside U. In our tests it moved some heavy elements' by next to nothing, and Bi's in Bi₂Se₃ by over half.", "The remaining notes are on the crystal's structure and ground state.", "Where empty 5f levels set the gap, that in r²SCAN can be far narrower than a hybrid functional's, and we haven't tested it against measurement.", "With spin–orbit coupling a gap in r²SCAN is usually too narrow, so it needn't be nearer the real one than the gap without."], "caution": "Some of these results are doubtful; see the notes after them.", "values": {"sites": {"Li": {"Vzz_1e21_V_per_m2": -0.039, "asymmetry": 0.48, "isotope": "7Li", "quadrupole_coupling_size_MHz": 0.037, "highest_NQR_line_MHz": 0.019}, "U": {"Vzz_1e21_V_per_m2": 85.9, "asymmetry": 0.08, "Vzz_axis": "towards a neighbouring O"}, "Mo": {"Vzz_1e21_V_per_m2": 2.86, "asymmetry": 0.97, "isotope": "95Mo", "quadrupole_coupling_size_MHz": 1.52, "highest_NQR_line_MHz": 0.405}, "O1": {"Vzz_1e21_V_per_m2": 3.62, "asymmetry": 0.38, "isotope": "17O", "quadrupole_coupling_size_MHz": 2.24, "highest_NQR_line_MHz": 0.654}, "O2": {"Vzz_1e21_V_per_m2": 2.78, "asymmetry": 0.5, "isotope": "17O", "quadrupole_coupling_size_MHz": 1.72, "highest_NQR_line_MHz": 0.494}, "O3": {"Vzz_1e21_V_per_m2": -1.85, "asymmetry": 0.73, "isotope": "17O", "quadrupole_coupling_size_MHz": 1.15, "highest_NQR_line_MHz": 0.318}, "O4": {"Vzz_1e21_V_per_m2": 1.69, "asymmetry": 0.92, "isotope": "17O", "quadrupole_coupling_size_MHz": 1.05, "highest_NQR_line_MHz": 0.281}, "O5": {"Vzz_1e21_V_per_m2": 1.29, "asymmetry": 0.2, "isotope": "17O", "quadrupole_coupling_size_MHz": 0.796, "highest_NQR_line_MHz": 0.237}}}, "structure": {"cell": {"a": 5.391, "b": 5.814, "c": 8.241, "alpha": 108.1, "beta": 100.44, "gamma": 104.6}, "sites": [["Li", "2i", 0.4768, 0.2148, 0.4263], ["U", "1a", 0, 0, 0], ["Mo", "2i", 0.0813, 0.3459, 0.6949], ["O", "2i", 0.0235, 0.6256, 0.8243], ["O", "2i", 0.2085, 0.2072, 0.8439], ["O", "2i", 0.2215, 0.8724, 0.4555], ["O", "2i", 0.3043, 0.4316, 0.5777], ["O", "2i", 0.31, 0.061, 0.1593]], "relaxed_in": "r²SCAN", "starting_structure": "a measured one from the Crystallography Open Database"}, "ground_state": {"method": "r²SCAN", "program": "dft", "energy_above_hull_meV_per_atom": 0, "magnetic_order": "none"}, "notes_on_the_results": {"notes": ["Where the asymmetry is near 1, Vzz's sign and axis say little."]}, "run_times": {"this_property": ["r²SCAN single point with electric field gradients (15 atoms, 192 k-points, 800 eV cutoff): 36 s on 16 vCPUs (AMD EPYC)."]}}